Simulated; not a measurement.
{"material": "Fddd TiSi₂(010) on I4/mcm Cr₅B₃(101)", "family": "joints between two conductors", "design": {"substrate": "Cr5B3", "film": "TiSi2", "fit": 1}, "method": "One abrupt interface between two stoichiometric slabs in vacuum, at 0 K, with the film strained to the substrate. Indices are on the axes of each space group's standard setting. Each crystal was relaxed beforehand in r²SCAN+rVV10 in VASP. The learned potential PET-MAD ranked its faces and endings, and with D3 chose the arrangement, and but for magnetic metals and some other magnets set the film's thinning and inner displacements and each slab's far face, which DFT holds as they are. r²SCAN+rVV10 in our DFT code (PAW, 480 eV, dipole correction) relaxed up to 6 Å on each side of the interface, and the same atoms of each slab alone, for up to three pairs of endings. The values are those of the pair with the highest work of separation less the cost of its two cuts, which is the potential's less what the bare slabs gain in DFT.", "check_against_measurements": {"summary": "The works were compared with published values for 30 pairs. The 6 pairs of solid elements, whose values rest on estimated surface energies, were 0.27 J/m² off (root mean square), but the 24 of a metal on a carbide, nitride or boride, mostly measured as liquid drops and then raised by 28% (the median by which the solid metals' calculated surface energies exceed their liquids' measured surface tensions), were 1.3 J/m² too high on average, and their differences hardly beat predicting none (1.15 against 1.26 J/m²). The work functions of 41 faces, nearly all of elements, were 0.31 eV off, and 0.11 eV too low on average. Works between other compounds, and the distance, are unchecked. About a fifth of the library was added after this comparison: most of its magnets, ordered alloys and semimetals, every crystal of over 24 atoms, and those with Pr, Nd or a noble gas.", "properties": {"work of separation": {"bar": "missed, with an error in a change of 1.18 J/m², against a bar of 0.45 and 1.44 for predicting no change", "least_change_taken_as_resolved": "1.45 J/m²"}, "contact potential": {"bar": "missed, with an error in a change of 0.41 eV, against a bar of 0.30 and 0.82 for predicting no change", "least_change_taken_as_resolved": "0.45 eV"}}}, "warnings": ["Nothing tests how far the two crystals would react in time, or whether this interface could be grown. Other faces, endings or oxygen contents can give very different values."], "caution": "Some of these results are doubtful; see the notes after them.", "substrate": {"formula": "Cr5B3", "space_group": "I4/mcm", "lattice_lengths_A": [5.404, 5.404, 9.836], "face": "(101)", "cells_in_the_ending": 1, "outer_planes_before_relaxing": "B, Cr₃ at 0.6 Å, B at 1.1 Å, Cr at 1.4 Å", "on_the_relaxed_bare_face": "each element's outermost atom lies at a depth of 0.0 Å for B and 0.6 Å for Cr", "bare_work_function_eV": 4.93}, "film": {"formula": "TiSi2", "space_group": "Fddd", "lattice_lengths_A": [4.777, 8.226, 8.508], "face": "(010)", "cells_in_the_ending": 1, "outer_planes_before_relaxing": "Si, Ti at 0.7 Å, Si at 1.4 Å, Si at 2.1 Å", "on_the_relaxed_bare_face": "each element's outermost atom lies at a depth of 0.0 Å for Si and 0.6 Å for Ti", "note": "The lattice lengths are the unstrained crystal's, and the bare levels the strained film's.", "bare_work_function_eV": 4.59}, "fit": "6 cells of TiSi₂(010) on 4 of Cr₅B₃(101), with [10-1] along [1-3-1], in 121.3 Å² and 268 atoms; the film is strained by +1.3% and −1.8% in the plane and +0.1% along its normal", "values": {"work_of_separation_J_per_m2": 4.19, "shortest_distance_across_A": 1.92, "contact_potential_eV": -0.34}, "standard_errors": {"work_of_separation_J_per_m2": 0.07, "contact_potential_eV": 0.2, "shortest_distance_across_A": 0.04}, "definitions": {"work_of_separation_J_per_m2": "The energy to part the interface into two relaxed slabs, with the film still strained.", "shortest_distance_across_A": "The shortest distance between an atom of the substrate and one of the film.", "contact_potential_eV": "The film's work function less the substrate's, on the bare faces that join.", "standard_errors": "Rough allowances for tied endings, a field in a slab, charge in r²SCAN's bands or a semimetal's gap on the k-mesh. They aren't statistical, and leave out the method's own error."}, "search": ["the learned potential PET-MAD, with D3's dispersion, relaxed 30 placings of 3 pairs of endings, and has a work of separation of 4.55 J/m² for this one", "Cr₅B₃ ends, before relaxing and in one cell of its face, in B, Cr₃ at 0.6 Å, B at 1.1 Å, Cr at 1.4 Å", "TiSi₂ ends, before relaxing and in one cell of its face, in Si, Ti at 0.7 Å, Si at 1.4 Å, Si at 2.1 Å"], "other_endings": ["in the same DFT with Cr₅B₃ ending in Cr, B at 0.3 Å, Cr₃ at 0.9 Å, B at 1.4 Å, which ranks 0.12 J/m² behind: contact potential +0.05 eV and work of separation 4.05 J/m², with a bare work function of 4.54 eV for Cr₅B₃ and Si–B nearest across (its joined cell's furthest atom, of Si, moved 1.31 Å; less sure, for a rearranged joined cell)", "in the same DFT with Cr₅B₃ ending in B, Cr at 0.3 Å, B at 0.6 Å, Cr₃ at 1.2 Å, which ranks 0.14 J/m² behind: contact potential −0.27 eV and work of separation 4.04 J/m², with a bare work function of 4.86 eV for Cr₅B₃ and Si–B nearest across (its joined cell's furthest atom, of Si, moved 2.07 Å; less sure, for a rearranged joined cell)", "another pair of endings ties with the first, in this ranking or in the potential's alone, so its values could have come first"], "bonding": "shortest distance across 1.92 Å (Si–B, the film's atom first); contacts within 1.17 times their covalent radii and 0.7 Å of both atoms' shortest: Si–B 5.8 per nm² at 1.92–2.22 Å, Ti–B 6.6 per nm² at 2.12–2.69 Å, Si–Cr 23.1 per nm² at 2.31–2.84 Å, Ti–Cr 10.7 per nm² at 2.40–3.04 Å", "structure": {"cell_A": [[8.107, 5.611, 0.0], [-5.404, 11.223, 0.0], [0.0, 0.0, 38.4]], "symbols": "Cr B Cr B Cr Cr Cr B Cr B Cr B Cr Cr Cr B Cr B Cr B Cr Cr Cr B Cr B Cr B Cr Cr Cr B Cr B Cr B Cr Cr Cr B Cr B Cr B Cr Cr Cr B Cr B Cr B Cr Cr Cr B Cr B Cr B Cr Cr Cr B Cr B Cr B Cr Cr Cr B Cr B Cr B Cr Cr Cr B Cr B Cr B Cr Cr Cr B Cr B Cr B Cr Cr Cr B Cr B Cr B Cr Cr Cr B Cr B Cr B Cr Cr Cr B Cr B Cr B Cr Cr Cr B Cr B Cr B Cr Cr Cr B Cr B Cr B Cr Cr Cr B Cr B Cr B Cr Cr Cr B Cr B Cr B Cr Cr Cr B Cr B Cr B Cr Cr Cr B Si Ti Si Si Ti Si Si Ti Si Si Ti Si Si Ti Si Si Ti Si Si Ti Si Si Ti Si Si Ti Si Si Ti Si Si Ti Si Si Ti Si Si Ti Si Si Ti Si Si Ti Si Si Ti Si Si Ti Si Si Ti Si Si Ti Si Si Ti Si Si Ti Si Si Ti Si Si Ti Si Si Ti Si Si Ti Si Si Ti Si Si Ti Si Si Ti Si Si Ti Si Si Ti Si Si Ti Si Si Ti Si Si Ti Si Si Ti Si Si Ti Si Si Ti Si", "substrate_atoms": 160, "positions_from_the_learned_potential_A": [[-1.7, 7.03, 7.4], [0.01, 8.16, 7.74], [3.76, 9.49, 7.99], [2.1, 5.75, 8.11], [0.89, 9.93, 8.61], [0.0, 6.1, 8.58], [1.8, 7.76, 8.85], [-2.05, 6.33, 9.28], [-0.96, 8.22, 9.65], [2.68, 9.54, 9.89], [4.49, 10.85, 10.22], [0.63, 7.02, 10.5], [-0.92, 5.63, 10.94], [2.69, 7.33, 11.09], [0.92, 9.04, 11.2], [-0.64, 7.63, 11.65], [3.62, 9.46, 11.95], [0.01, 10.78, 12.25], [0.93, 6.5, 12.58], [2.06, 8.31, 12.88], [-1.78, 6.91, 13.32], [-0.0, 8.62, 13.44], [1.78, 10.33, 13.56], [3.34, 8.92, 14.0], [4.48, 10.73, 14.3], [0.0, 6.46, 14.59], [1.78, 7.8, 14.93], [0.65, 9.6, 15.27], [-0.92, 8.2, 15.65], [2.72, 9.91, 15.82], [-1.76, 6.0, 15.89], [4.83, 10.23, 16.32], [0.92, 6.41, 16.61], [2.73, 7.78, 16.94], [0.95, 9.04, 17.31], [2.09, 10.8, 17.81], [3.75, 9.49, 17.86], [-2.67, 5.6, 18.19], [-0.99, 7.32, 18.03], [0.57, 6.04, 18.59], [1.0, 12.65, 7.4], [2.71, 13.77, 7.74], [-1.65, 9.49, 7.99], [4.8, 11.36, 8.11], [-4.51, 9.93, 8.61], [2.71, 11.72, 8.58], [-3.6, 7.76, 8.85], [0.65, 11.94, 9.28], [1.74, 13.83, 9.65], [-2.73, 9.54, 9.89], [-0.92, 10.85, 10.22], [3.33, 12.63, 10.5], [1.78, 11.24, 10.94], [-2.71, 7.33, 11.09], [3.62, 14.65, 11.2], [2.06, 13.24, 11.65], [-1.78, 9.46, 11.95], [2.71, 16.4, 12.25], [3.63, 12.12, 12.58], [-3.34, 8.31, 12.88], [0.93, 12.52, 13.32], [2.7, 14.23, 13.44], [-3.64, 10.33, 13.55], [-2.07, 8.93, 13.99], [-0.92, 10.73, 14.31], [2.7, 12.05, 14.64], [-3.64, 7.79, 14.92], [3.32, 15.21, 15.24], [1.77, 13.79, 15.69], [-2.71, 9.92, 15.77], [0.95, 11.59, 15.97], [-0.6, 10.21, 16.39], [3.63, 12.0, 16.7], [-2.75, 7.78, 16.87], [3.57, 14.68, 17.28], [-3.4, 10.85, 17.6], [-1.79, 9.49, 17.92], [0.03, 11.23, 18.29], [1.78, 12.87, 18.19], [3.39, 11.47, 18.76], [1.0, 1.42, 7.4], [2.71, 2.55, 7.74], [1.05, 15.11, 7.99], [-0.6, 11.36, 8.11], [3.6, 4.32, 8.61], [-2.7, 11.72, 8.58], [-0.9, 13.37, 8.85], [0.65, 0.72, 9.28], [1.74, 2.61, 9.65], [5.38, 3.93, 9.89], [7.19, 5.23, 10.22], [-2.07, 12.63, 10.5], [-3.63, 11.24, 10.94], [-0.01, 12.94, 11.09], [3.62, 3.43, 11.2], [2.06, 2.02, 11.65], [0.92, 15.07, 11.95], [2.71, 5.17, 12.25], [-1.78, 12.12, 12.58], [-0.64, 13.92, 12.88], [0.93, 1.3, 13.32], [2.7, 3.01, 13.44], [4.48, 4.72, 13.56], [0.63, 14.53, 14.01], [7.17, 5.12, 14.31], [-2.71, 12.06, 14.62], [-0.93, 13.4, 14.93], [3.33, 4.01, 15.23], [1.76, 2.59, 15.68], [5.38, 4.3, 15.83], [-4.51, 11.61, 15.92], [2.03, 15.81, 16.35], [-1.76, 12.01, 16.63], [-0.01, 13.34, 16.96], [3.6, 3.5, 17.24], [4.71, 5.25, 17.74], [0.91, 15.05, 18.02], [2.63, 16.76, 18.17], [1.81, 1.7, 18.04], [-2.15, 11.47, 18.6], [3.7, 7.03, 7.4], [5.41, 8.16, 7.74], [1.05, 3.88, 7.99], [7.5, 5.75, 8.11], [-1.81, 4.32, 8.61], [5.41, 6.1, 8.58], [-0.9, 2.15, 8.85], [3.35, 6.33, 9.28], [4.44, 8.22, 9.65], [-0.02, 3.93, 9.89], [1.78, 5.23, 10.22], [6.03, 7.02, 10.5], [4.48, 5.63, 10.94], [-0.01, 1.72, 11.09], [6.33, 9.04, 11.2], [4.77, 7.63, 11.65], [0.92, 3.84, 11.95], [5.41, 10.78, 12.25], [6.33, 6.5, 12.58], [-0.64, 2.7, 12.88], [3.63, 6.91, 13.32], [5.4, 8.62, 13.44], [-0.93, 4.71, 13.55], [0.63, 3.31, 14.0], [1.77, 5.13, 14.3], [5.42, 6.44, 14.65], [-0.92, 2.17, 14.96], [6.07, 9.59, 15.24], [4.51, 8.18, 15.67], [0.01, 4.27, 15.82], [3.64, 6.02, 15.93], [2.07, 4.63, 16.37], [6.3, 6.39, 16.76], [-0.04, 2.12, 17.09], [6.36, 9.07, 17.31], [-0.64, 5.26, 17.65], [0.99, 3.9, 18.03], [2.66, 5.83, 18.13], [4.46, 7.3, 18.3], [5.98, 5.75, 18.88], [2.26, 13.32, 31.0], [0.83, 10.32, 30.4], [2.95, 11.62, 29.55], [0.66, 12.65, 29.18], [2.7, 14.04, 28.39], [0.89, 10.28, 27.62], [2.92, 11.7, 27.06], [0.66, 12.63, 26.34], [2.69, 14.03, 25.64], [0.89, 10.29, 25.02], [2.92, 11.69, 24.3], [0.67, 12.64, 23.55], [2.66, 14.08, 23.03], [0.86, 10.26, 22.23], [2.44, 16.49, 21.54], [0.83, 12.56, 20.55], [2.71, 14.28, 20.17], [-0.01, 8.98, 19.54], [-1.8, 10.52, 31.0], [-3.23, 7.52, 30.4], [-1.1, 8.81, 29.55], [-3.39, 9.84, 29.18], [-1.35, 11.23, 28.39], [-3.17, 7.48, 27.62], [-1.14, 8.89, 27.06], [-3.39, 9.83, 26.34], [-1.36, 11.23, 25.64], [-3.16, 7.49, 25.02], [-1.13, 8.88, 24.36], [-3.41, 9.82, 23.66], [-1.34, 11.2, 23.14], [-3.21, 7.44, 22.29], [-1.53, 13.56, 21.47], [-3.31, 9.67, 21.26], [-1.3, 11.11, 20.51], [-3.4, 7.71, 18.9], [7.21, 6.77, 31.0], [0.38, 15.0, 30.4], [2.5, 16.29, 29.55], [5.62, 6.1, 29.18], [-0.45, 1.88, 28.39], [0.44, 14.96, 27.62], [2.47, 16.37, 27.06], [5.62, 6.09, 26.34], [-0.46, 1.88, 25.64], [0.44, 14.97, 25.02], [2.44, 16.39, 24.32], [5.61, 6.11, 23.48], [-0.47, 1.85, 23.15], [0.47, 15.0, 22.13], [-0.26, 3.81, 21.55], [5.64, 6.14, 20.92], [-0.65, 1.88, 19.59], [-1.06, 13.27, 18.86], [3.16, 3.97, 31.0], [-3.68, 12.19, 30.4], [-1.55, 13.49, 29.55], [1.57, 3.3, 29.18], [3.6, 4.68, 28.39], [-3.62, 12.15, 27.62], [-1.59, 13.57, 27.06], [1.57, 3.28, 26.34], [3.59, 4.68, 25.64], [-3.61, 12.16, 25.02], [-1.57, 13.57, 24.27], [1.6, 3.29, 23.52], [3.64, 4.71, 23.0], [-3.58, 12.16, 22.29], [3.32, 6.98, 20.71], [1.77, 2.8, 20.26], [3.94, 4.53, 19.88], [-3.89, 11.39, 19.84], [-1.35, 5.84, 31.0], [5.33, 8.45, 30.4], [-0.65, 4.13, 29.55], [5.17, 10.78, 29.18], [-0.9, 6.55, 28.39], [5.39, 8.41, 27.62], [-0.69, 4.22, 27.06], [5.17, 10.76, 26.34], [-0.91, 6.55, 25.64], [5.4, 8.42, 25.02], [-0.68, 4.2, 24.29], [5.16, 10.72, 23.53], [-0.93, 6.53, 23.1], [5.41, 8.46, 22.09], [-1.17, 8.75, 21.69], [4.68, 11.18, 20.52], [-0.92, 6.37, 20.36], [5.5, 9.17, 19.58], [2.71, 8.64, 31.0], [1.28, 5.65, 30.4], [3.4, 6.94, 29.55], [1.11, 7.97, 29.18], [3.15, 9.36, 28.39], [1.34, 5.61, 27.62], [3.37, 7.02, 27.06], [1.12, 7.96, 26.34], [3.14, 9.36, 25.64], [1.34, 5.62, 25.02], [3.38, 7.02, 24.32], [1.12, 7.96, 23.65], [3.15, 9.33, 22.96], [1.37, 5.65, 22.41], [2.76, 11.82, 21.7], [1.17, 7.85, 21.26], [2.64, 9.55, 20.0], [1.46, 5.2, 20.07]], "relaxed_positions_A": [[-1.7, 7.03, 7.4], [0.01, 8.16, 7.74], [3.76, 9.49, 7.99], [2.1, 5.75, 8.11], [0.89, 9.93, 8.61], [0.0, 6.1, 8.58], [1.8, 7.76, 8.85], [-2.05, 6.33, 9.28], [-0.96, 8.22, 9.65], [2.68, 9.54, 9.89], [4.49, 10.85, 10.22], [0.63, 7.02, 10.5], [-0.92, 5.63, 10.94], [2.69, 7.33, 11.09], [0.92, 9.04, 11.2], [-0.64, 7.63, 11.65], [3.62, 9.46, 11.95], [0.01, 10.78, 12.25], [0.93, 6.5, 12.58], [2.06, 8.31, 12.88], [-1.78, 6.91, 13.32], [0.0, 8.62, 13.44], [1.78, 10.33, 13.57], [3.34, 8.93, 14.0], [4.48, 10.73, 14.31], [-0.01, 6.47, 14.61], [1.77, 7.81, 14.93], [0.64, 9.61, 15.28], [-0.93, 8.21, 15.67], [2.71, 9.95, 15.81], [-1.77, 6.0, 15.93], [4.83, 10.24, 16.37], [0.9, 6.42, 16.64], [2.71, 7.8, 16.94], [0.95, 9.1, 17.32], [2.09, 10.84, 17.85], [3.69, 9.51, 17.86], [-2.71, 5.55, 18.34], [-1.0, 7.33, 18.05], [0.56, 6.07, 18.63], [1.0, 12.65, 7.4], [2.71, 13.77, 7.74], [-1.65, 9.49, 7.99], [4.8, 11.36, 8.11], [-4.51, 9.93, 8.61], [2.71, 11.72, 8.58], [-3.6, 7.76, 8.85], [0.65, 11.94, 9.28], [1.74, 13.83, 9.65], [-2.73, 9.54, 9.89], [-0.92, 10.85, 10.22], [3.33, 12.63, 10.5], [1.78, 11.24, 10.94], [-2.71, 7.33, 11.09], [3.62, 14.65, 11.2], [2.06, 13.24, 11.65], [-1.78, 9.46, 11.95], [2.71, 16.4, 12.25], [3.63, 12.12, 12.58], [-3.34, 8.31, 12.88], [0.93, 12.52, 13.32], [2.7, 14.23, 13.44], [-3.63, 10.33, 13.56], [-2.07, 8.93, 14.0], [-0.92, 10.73, 14.33], [2.7, 12.08, 14.64], [-3.64, 7.81, 14.93], [3.33, 15.21, 15.27], [1.76, 13.81, 15.7], [-2.7, 9.92, 15.8], [0.95, 11.62, 15.98], [-0.59, 10.23, 16.42], [3.62, 12.01, 16.71], [-2.75, 7.79, 16.9], [3.59, 14.68, 17.3], [-3.41, 10.87, 17.65], [-1.79, 9.52, 17.93], [0.03, 11.27, 18.34], [1.74, 12.89, 18.21], [3.39, 11.55, 18.81], [1.0, 1.42, 7.4], [2.71, 2.55, 7.74], [1.05, 15.11, 7.99], [-0.6, 11.36, 8.11], [3.6, 4.32, 8.61], [-2.7, 11.72, 8.58], [-0.9, 13.37, 8.85], [0.65, 0.72, 9.28], [1.74, 2.61, 9.65], [5.38, 3.93, 9.89], [7.19, 5.23, 10.22], [-2.07, 12.63, 10.5], [-3.63, 11.24, 10.94], [-0.01, 12.94, 11.09], [3.62, 3.43, 11.2], [2.06, 2.02, 11.65], [0.92, 15.07, 11.95], [2.71, 5.17, 12.25], [-1.78, 12.12, 12.58], [-0.64, 13.92, 12.88], [0.93, 1.3, 13.32], [2.7, 3.01, 13.44], [4.48, 4.73, 13.56], [0.63, 14.54, 14.01], [7.17, 5.12, 14.32], [-2.71, 12.08, 14.63], [-0.93, 13.42, 14.93], [3.32, 4.01, 15.24], [1.76, 2.6, 15.68], [5.38, 4.32, 15.84], [-4.5, 11.62, 15.94], [2.06, 15.83, 16.38], [-1.77, 12.02, 16.67], [-0.03, 13.36, 16.96], [3.61, 3.52, 17.23], [4.71, 5.26, 17.78], [0.91, 15.08, 18.01], [2.63, 16.78, 18.22], [1.8, 1.74, 18.06], [-2.14, 11.49, 18.64], [3.7, 7.03, 7.4], [5.41, 8.16, 7.74], [1.05, 3.88, 7.99], [7.5, 5.75, 8.11], [-1.81, 4.32, 8.61], [5.41, 6.1, 8.58], [-0.9, 2.15, 8.85], [3.35, 6.33, 9.28], [4.44, 8.22, 9.65], [-0.02, 3.93, 9.89], [1.78, 5.23, 10.22], [6.03, 7.02, 10.5], [4.48, 5.63, 10.94], [-0.01, 1.72, 11.09], [6.33, 9.04, 11.2], [4.77, 7.63, 11.65], [0.92, 3.84, 11.95], [5.41, 10.78, 12.25], [6.33, 6.5, 12.58], [-0.64, 2.7, 12.88], [3.63, 6.91, 13.32], [5.4, 8.62, 13.44], [-0.93, 4.71, 13.57], [0.63, 3.32, 14.01], [1.77, 5.12, 14.3], [5.42, 6.46, 14.65], [-0.92, 2.18, 14.97], [6.06, 9.6, 15.27], [4.5, 8.2, 15.66], [0.01, 4.3, 15.84], [3.64, 6.02, 15.92], [2.08, 4.65, 16.39], [6.31, 6.4, 16.78], [-0.05, 2.13, 17.1], [6.36, 9.08, 17.34], [-0.68, 5.27, 17.74], [0.96, 3.91, 18.03], [2.64, 5.88, 18.15], [4.43, 7.28, 18.19], [5.99, 5.77, 18.93], [2.3, 13.34, 31.11], [0.87, 10.35, 30.5], [2.99, 11.64, 29.66], [0.71, 12.67, 29.28], [2.74, 14.06, 28.5], [0.93, 10.31, 27.73], [2.96, 11.72, 27.17], [0.71, 12.66, 26.44], [2.74, 14.06, 25.75], [0.94, 10.32, 25.12], [2.98, 11.72, 24.36], [0.73, 12.67, 23.64], [2.73, 14.07, 23.07], [0.95, 10.32, 22.29], [2.51, 16.49, 21.68], [0.85, 12.57, 20.63], [2.71, 14.32, 20.14], [0.07, 9.02, 19.57], [-1.75, 10.54, 31.11], [-3.18, 7.54, 30.5], [-1.06, 8.83, 29.66], [-3.35, 9.87, 29.28], [-1.31, 11.25, 28.5], [-3.12, 7.5, 27.73], [-1.09, 8.92, 27.17], [-3.35, 9.85, 26.44], [-1.32, 11.25, 25.75], [-3.12, 7.51, 25.12], [-1.09, 8.9, 24.44], [-3.34, 9.85, 23.72], [-1.28, 11.23, 23.18], [-3.13, 7.48, 22.39], [-1.47, 13.58, 21.49], [-3.3, 9.69, 21.27], [-1.28, 11.14, 20.54], [-3.38, 7.69, 18.99], [7.25, 6.8, 31.11], [0.42, 15.02, 30.5], [2.54, 16.32, 29.66], [5.66, 6.13, 29.28], [-0.41, 1.9, 28.5], [0.48, 14.98, 27.73], [2.51, 16.4, 27.17], [5.66, 6.11, 26.44], [-0.42, 1.9, 25.75], [0.49, 14.99, 25.12], [2.5, 16.41, 24.39], [5.66, 6.15, 23.59], [-0.4, 1.91, 23.14], [0.52, 15.02, 22.28], [-0.51, 4.15, 21.63], [5.69, 6.12, 20.98], [-0.63, 1.9, 19.66], [-1.08, 13.32, 18.91], [3.2, 3.99, 31.11], [-3.63, 12.22, 30.5], [-1.51, 13.51, 29.66], [1.61, 3.32, 29.28], [3.64, 4.71, 28.5], [-3.57, 12.18, 27.73], [-1.54, 13.59, 27.17], [1.61, 3.3, 26.44], [3.64, 4.71, 25.75], [-3.57, 12.19, 25.12], [-1.53, 13.59, 24.34], [1.63, 3.31, 23.6], [3.67, 4.73, 23.04], [-3.51, 12.18, 22.39], [3.43, 7.03, 20.73], [1.75, 2.83, 20.37], [3.92, 4.56, 19.92], [-3.87, 11.44, 19.9], [-1.3, 5.86, 31.11], [5.37, 8.48, 30.5], [-0.61, 4.16, 29.66], [5.21, 10.8, 29.28], [-0.86, 6.58, 28.5], [5.43, 8.44, 27.73], [-0.64, 4.24, 27.17], [5.21, 10.79, 26.44], [-0.87, 6.58, 25.75], [5.44, 8.45, 25.12], [-0.62, 4.23, 24.37], [5.22, 10.74, 23.62], [-0.88, 6.55, 23.15], [5.44, 8.46, 22.19], [-1.1, 8.84, 21.76], [5.15, 10.89, 20.99], [-0.84, 6.57, 20.39], [5.42, 9.02, 19.56], [2.75, 8.67, 31.11], [1.32, 5.67, 30.5], [3.44, 6.96, 29.66], [1.16, 8.0, 29.28], [3.19, 9.38, 28.5], [1.38, 5.63, 27.73], [3.41, 7.05, 27.17], [1.16, 7.98, 26.44], [3.19, 9.38, 25.75], [1.39, 5.64, 25.12], [3.42, 7.05, 24.39], [1.17, 8.0, 23.71], [3.2, 9.37, 23.05], [1.41, 5.69, 22.47], [2.96, 11.81, 21.55], [1.26, 7.9, 21.3], [2.85, 9.58, 20.11], [1.43, 5.19, 20.1]], "largest_force_eV_per_A": 0.042}, "notes_on_the_results": {"warnings": ["The joined cell has rearranged, moving an atom of Si in TiSi₂ by 2.4 Å, and another search could end elsewhere."]}, "run_times": ["structure search with the learned potential PET-MAD and D3 (268 atoms): 535 s on 16 vCPUs (AMD EPYC).", "r²SCAN+rVV10 relaxation of a slab in our DFT code, 8 runs (108 to 268 atoms): 237 to 3,779 s each on 16 vCPUs (Intel Xeon).", "r²SCAN+rVV10 single point of a slab in our DFT code, 3 runs (268 atoms): 477 to 730 s each on 60 vCPUs (Intel Xeon).", "r²SCAN+rVV10 single point of a slab in our DFT code, 4 runs (108 to 160 atoms): 96 to 343 s each on 16 vCPUs (AMD EPYC, Intel Xeon)."]}